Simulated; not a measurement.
{"formula": "EuCo2P2", "space_group": "I4/mmm", "property": "optical response and colour of a metal", "method": {"name": "r²SCAN", "program": "dft", "known_error": "In our tests on 21 metals, its reflectance near 633 nm missed the measured one by 4 percentage points in the median, but by 19 to 28 in copper, TiN and AuAl₂, and in an earlier test by 38 in VN."}, "notes": ["The spectrum is that of independent particles, without local fields or spin–orbit coupling. The free electrons' damping isn't calculated, but taken as 0.1 eV. The transitions between bands are smeared by 0.1 eV, and their lifetimes, which would smooth peaks and dips, are left out.", "A reflectance is a flat surface's at normal incidence, and the colour is that of its mirror reflection in daylight. They and ε are means over polarisations. The film is free-standing and has that mean ε, and the sunlight is AM1.5G. The sphere is far smaller than the wavelength, and a value for a range is a mean over photon energy.", "These are the figures of the magnetic order that is given, and can change much with that order. The plasma energy and colour can be far off if the moments are false. r²SCAN misplaces the f levels of Eu, so the transitions from or to them are unreliable.", "The lowest plasmon is taken as the first energy at which ε₁ rises through zero with an ε₂ under 2, or under 5 if that zero is sharp. The strongest peak of energy loss can lie far higher. Over 8 eV ε₁ often grazes zero, so the plasmon can be many eV wide, and another zero could have counted. Its energy hasn't been tested against measurement.", "The remaining notes are on the crystal's structure and ground state.", "r²SCAN puts Eu's filled 4f levels too high, which narrows the gap of a compound of divalent Eu or closes it, and its volume can be 5% too small.", "r²SCAN can give a metal moments that are too large, or that the real one lacks, and can choose the wrong order."], "caution": "The crystal's structure or ground state is in some doubt; see the notes after the results.", "structure": {"cell": {"a": 3.778, "c": 10.804}, "sites": [["Eu", "2a", 0, 0, 0], ["Co", "4d", 0, 0.5, 0.25], ["P", "4e", 0, 0, 0.3531]], "relaxed_in": "r²SCAN", "starting_structure": "a calculated one from the Materials Project"}, "values": {"unscreened_plasma_energy_of_free_electrons_eV": 3.91, "least_unscreened_plasma_energy_over_polarisations_eV": 3.5, "polarisation_of_plasmon_and_onset": "across c", "lowest_plasmon_eV": 17.32, "interband_onset_eV": null, "reflectance_percent": {"450 nm": 39, "550 nm": 48, "633 nm": 47, "650 nm": 47}, "permittivity_at_633_nm": {"ε1": 0.76, "ε2": 11}, "interband_ε2": {"0.5 eV": 44, "0.75 eV": 35, "1 eV": 26, "1.25 eV": 24, "1.5 eV": 17, "2 eV": 12, "3 eV": 6.6, "5 eV": 9.0}, "colour_CIELAB": {"L*": 75, "a*": -4, "b*": 9, "C*": 10}, "sunlight_absorbed_by_an_opaque_piece_percent": 46, "daylight_through_a_10_nm_film_percent": 34, "width_of_hyperbolic_range_eV": 0.0, "absorption_of_a_small_sphere_in_water_um2_per_um3": {"400 to 700 nm": 24, "700 to 1350 nm": 7.5}, "mean_interband_ε2_from_800_to_2500_nm": 29}, "ground_state": {"method": "r²SCAN", "program": "dft", "energy_above_hull_meV_per_atom": 0, "magnetic_order": "ferromagnetic", "kind_of_order_is_decided_in_this_method": false}, "notes_on_the_results": {"notes": ["The free electrons' plasma energy is 3.91 eV (4.1 across c and 3.5 along c). The plasmon is given for light polarised across c, where the crystal conducts best. That polarisation's ε₁ first rises through zero at 1.04 eV, but with an ε₂ of 26 that is too damped to count as a plasmon. The lowest zero that is sharp, or has little loss, is the plasmon at 17.32 eV.", "Up to 8 eV, the mean ε₂ of the transitions between bands has a local peak of 9.1 at 5.1 eV. For light polarised across c, the ε₂ of the transitions between bands is already over 1 at 0.3 eV, the lowest energy that is looked at, so no onset is given. A clear window, in which it stays under 1 just above the plasmon, is looked for only where the plasmon lies under 5 eV.", "At 633 nm, by axis, ε is 4.0 + 13i across c and −5.7 + 8.8i along c. Depending on the polarisation, it reflects 42% across c and 58% along c, a contrast of 16 points.", "Between 0.5 and 5 eV, a small sphere of it in water absorbs with its most prominent peak at 2.88 eV, where its cross-section for each volume is 31 μm² per μm³ and ε is −0.90 + 8.3i for the polarisation that absorbs most. By 5 eV that cross-section has risen further, to 42. The sphere's plasmon needs ε₁ near −3.5 and a small ε₂.", "From 5.96 eV to 7.23 eV, ε₁ is negative for one polarisation and positive for another, and that is the widest of several such stretches. But to count as hyperbolic it has to be larger in size than ε₂ in both, and no such range is 0.05 eV wide. Within that stretch it comes nearest at 7.00 eV, where ε is 1.8 + 3.8i across c and −1.2 + 5.6i along c.", "The remaining notes are on the crystal's structure and ground state.", "Learned potentials relaxed some other structures of this formula and put them higher, and DFT didn't calculate them, so one may still be lower.", "The magnetic order is undecided, since the lowest states are too close to rank with confidence."]}, "run_times": {"this_property": ["r²SCAN single point with independent-particle optics (5 atoms, 1,200 k-points, 46 empty bands, spin-polarised): 15 min on 4 vCPUs (AMD EPYC)."]}}